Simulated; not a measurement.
{"formula": "Ca2Ge", "space_group": "Pnma", "property": "a U for most anions' p and metals' d shells, and the gap", "method": {"name": "ACBN0, starting from the crystal as relaxed in r²SCAN", "program": "Octopus 16.4; Quantum ESPRESSO 7.5", "run_in": "PBEsol+U by ACBN0", "as_run": ["Octopus calculated a U, less its J, for each shell below, from its own orbitals and occupations by ACBN0, self-consistently in PBEsol, without spin or spin–orbit coupling and with no atom moved."], "by_quantity": ["band gap: PBEsol with ACBN0's U's; with no U on a p shell"], "in_general": "ACBN0 gives most anions' p shells and most metals' filled or filling d shells a U, from their Hartree–Fock energy, self-consistently in PBEsol without spin–orbit coupling. Its orbitals aren't orthogonalised, which can change gaps by 1 eV. A magnet starts from its ground state's order, and its orbitals' states aren't searched. On 67 crystals, four magnetic, our tests missed measured gaps by 0.5 eV on average, and by up to 2.4. Octopus calculates the U's and the bands, and Quantum ESPRESSO checks the gap with the same U's. Our own scripts read the gaps from them.", "caveats": ["This is the usual orthorhombic Ca₂Ge. A hexagonal structure has also been reported, whose bonds are implausible."]}, "notes": ["Octopus calculated a U, less its J, for each shell below, from its own orbitals and occupations by ACBN0, self-consistently in PBEsol, without spin or spin–orbit coupling and with no atom moved.", "The band edges were sought on the k-mesh, and at the ground state's own edges and nearest valleys.", "No p shell gets a U in this crystal, so a gap between s and p bands stays about as narrow as in plain PBEsol."], "values": {"band_gap_by_ACBN0_in_eV": "0.29 (with no U on a p shell)", "mean_U_of_the_most_electronegative_anion's_p_shell_by_ACBN0_in_eV": null}, "structure": {"cell": {"a": 7.654, "b": 4.832, "c": 9.015}, "sites": [["Ca", "4c", 0.0188, 0.25, 0.1768], ["Ca", "4c", 0.1531, 0.25, 0.5757], ["Ge", "4c", 0.2536, 0.25, 0.8966]], "relaxed_in": "r²SCAN", "starting_structure": "a calculated one from the Materials Project"}, "notes_on_the_results": {"notes": ["Hubbard U: Ge 3d 20.76 eV. No other shell gets one. A state counts towards a U by its share on that shell, so the U is smaller, often by half, where the shell's band mixes with another.", "Band gap: those U's give 0.29 eV (Quantum ESPRESSO, which checks it, gives 0.30 eV). It is direct. In plain PBEsol, on the same structure, the gap is 0.30 eV."]}, "run_times": {"this_calculation": ["Octopus, PBEsol ACBN0 self-consistent DFT+U ground state with a second run without U (12 atoms, 16 k-points, 30×46×54 real-space grid): 14 min on 16 vCPUs (AMD EPYC)."]}}